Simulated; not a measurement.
{"material": "amorphous Ta₆₂Si₃₈ oxide", "family": "optical oxide films and glasses", "design": {"base": "Ta", "second": "Si", "second_percent": 38, "third": null, "third_percent": 0, "fourth": null, "fourth_percent": 0}, "nominal_atomic_percent": {"O": 69.79, "Si": 11.48, "Ta": 18.73}, "method": "One cell of this glass, which learned potentials quenched from the melt and DFT then relaxed. One cell's values scatter about the glass's. Springs kept the hot anions from pairing. So fast a quench leaves more disorder than a real glass has, and the composition may really crystallise or unmix. VASP then calculated the cells in r²SCAN+rVV10 at one k-point, without spin. A cell counts as relaxed if no force is over 0.15 eV/Å. A learned potential proposes how the ions follow a strain or a field, and directions in which it slides are pinned. That can leave one cell's modulus a fifth too high. The moduli are Voigt's averages, an upper bound. Neighbours are counted within 1.32 times the cation's usual distance to its three nearest anions, and their means are over the cations. The mean bond length averages each kind of bond's median. The formation energy is from the elements' crystals and molecules, whose runs had their own cutoff and k-meshes, with no correction. The electrons' responses are plain r²SCAN's. The spectrum is of independent electrons on a finer mesh, with the empty bands raised by HSE06's shift. Tauc's line is fitted where α is 30,000 to 200,000 per cm, and no gap is given where it ends well below the cells' lowest transitions. The index is at 633 nm, from ε∞ in a finite field, with that spectrum's dispersion.", "check_against_measurements": {"summary": "Against measurements on dense films and bulk glasses of oxides and oxynitrides, this method's mean error, and its root-mean-square error in a change, were: density 1% low and 5% (45 cases); Young's modulus 18% low and 21% (29 cases); index 1% high and 3% (34 cases); dielectric constant κ 3% low and 37% (76 cases); Tauc gap 13% low and 23% (31 cases, and 1 with no value). Over amorphous materials of all sorts, they were 1% high and 2% for 50 bond lengths, and 1% high and 13% for 53 coordination numbers. No formation energy or thermal conductivity was compared.", "properties": {"density": {"bar": "met", "least_change_taken_as_resolved": "12%"}, "Young's modulus": {"bar": "missed, with an error in a change of 21% (23% among films), against a bar of 11% and 64% for predicting no change", "least_change_taken_as_resolved": "26%"}, "refractive index": {"bar": "missed, with an error in a change of 4.1% among films, against a bar of 3.5% and 19% for predicting no change", "least_change_taken_as_resolved": "7%"}, "dielectric constant κ": {"bar": "missed, with an error in a change of 37% (45% among films), against a bar of 15% and 90% for predicting no change", "least_change_taken_as_resolved": "57%"}, "Tauc gap": {"bar": "missed, with an error in a change of 23%, against a bar of 9% and 39% for predicting no change", "least_change_taken_as_resolved": "26%"}, "mean bond length": {"bar": "missed, with an error in a change of 2.7% among films, against a bar of 2% and 22% for predicting no change", "least_change_taken_as_resolved": "4%"}, "mean coordination number": {"bar": "missed, with an error in a change of 13% (15% among films), against a bar of 10% and 69% for predicting no change", "least_change_taken_as_resolved": "17%"}}}, "atoms_in_the_cell": {"O": 67, "Si": 11, "Ta": 18}, "density_g_per_cm3": 5.493, "youngs_modulus_gpa": 72.6, "mean_coordination": 4.828, "mean_bond_length_angstrom": 1.827, "formation_energy_ev_per_atom": -2.995, "static_dielectric_constant": 9.732, "refractive_index": 1.843, "tauc_gap_ev": 4.982, "bulk_modulus_gpa": 52.028, "shear_modulus_gpa": 28.641, "electronic_dielectric_constant": 3.288, "hse06_gap_between_levels_at_gamma_ev": 5.054, "failures": [], "structure_from_the_learned_potential": {"cubic_cell_side_angstrom": 11.224, "positions_angstrom": {"O": [[7.818, 0.496, 2.783], [0.852, 2.038, 5.681], [2.97, 0.561, 10.949], [7.94, 4.059, 6.92], [6.498, 5.428, 5.216], [2.606, 0.266, 3.067], [5.122, 0.238, 8.42], [9.668, 8.612, 8.244], [9.57, 8.157, 2.702], [0.644, 4.113, 0.623], [11.088, 5.674, 9.935], [0.036, 6.864, 4.524], [5.274, 0.797, 1.514], [4.437, 9.416, 6.716], [9.023, 2.877, 1.658], [7.003, 2.832, 4.817], [2.405, 4.963, 10.052], [8.307, 7.36, 4.925], [5.293, 9.179, 0.325], [2.704, 2.668, 1.324], [1.772, 8.024, 9.31], [1.407, 3.98, 3.105], [5.696, 0.154, 4.607], [6.935, 7.626, 10.175], [8.797, 6.238, 8.886], [4.517, 8.22, 9.309], [1.515, 4.349, 7.127], [3.953, 3.65, 7.588], [7.209, 4.917, 1.908], [9.744, 5.456, 2.196], [10.289, 8.454, 0.217], [1.95, 8.322, 6.372], [8.826, 11.085, 5.391], [1.648, 9.614, 1.01], [3.957, 4.806, 2.739], [11.207, 10.874, 6.858], [4.957, 6.44, 0.08], [3.497, 6.575, 7.566], [5.702, 9.548, 2.851], [6.798, 0.145, 10.732], [5.18, 3.637, 0.742], [0.381, 10.158, 9.89], [9.7, 3.748, 8.853], [8.802, 4.794, 11.069], [4.52, 2.182, 9.889], [11.012, 0.316, 3.851], [9.569, 2.016, 6.924], [8.938, 4.848, 4.588], [7.581, 2.18, 8.749], [3.479, 8.314, 3.804], [9.345, 2.034, 4.222], [1.027, 9.18, 3.656], [2.726, 10.327, 8.474], [9.113, 0.121, 9.024], [3.576, 1.057, 6.342], [2.043, 1.898, 8.336], [2.468, 5.953, 4.538], [10.175, 10.68, 1.677], [7.97, 9.487, 1.079], [1.362, 6.776, 0.482], [6.894, 7.221, 7.133], [5.765, 7.996, 4.964], [7.23, 9.691, 8.423], [3.187, 3.467, 4.937], [0.287, 1.766, 1.861], [6.817, 0.651, 6.711], [5.499, 6.973, 2.611]], "Si": [[9.497, 9.178, 1.461], [8.712, 4.48, 1.415], [1.223, 3.104, 1.75], [6.854, 6.98, 5.525], [8.677, 2.989, 7.874], [2.769, 4.547, 3.812], [5.068, 8.219, 3.529], [7.631, 4.255, 5.344], [1.095, 5.367, 10.936], [5.387, 7.86, 10.608], [9.589, 5.112, 9.7]], "Ta": [[2.426, 2.653, 6.48], [5.024, 11.135, 6.392], [1.127, 10.731, 2.596], [7.866, 7.879, 8.557], [0.911, 8.523, 10.962], [1.836, 7.748, 4.638], [9.627, 1.287, 2.527], [4.242, 1.997, 0.504], [5.377, 5.341, 1.593], [10.48, 0.947, 5.64], [7.084, 0.335, 8.937], [7.419, 0.958, 4.762], [3.297, 0.795, 9.154], [9.612, 6.533, 3.789], [2.877, 4.972, 8.199], [3.152, 8.519, 8.004], [10.461, 10.264, 8.477], [6.33, 10.42, 1.302]]}}, "structure_relaxed_by_dft": {"cubic_cell_side_angstrom": 11.192, "positions_angstrom": {"O": [[7.793, 0.451, 2.745], [0.83, 2.055, 5.65], [2.948, 0.575, 10.921], [7.894, 4.058, 6.901], [6.439, 5.41, 5.201], [2.619, 0.288, 3.077], [5.11, 0.22, 8.391], [9.645, 8.595, 8.242], [9.526, 8.136, 2.711], [0.627, 4.086, 0.618], [11.073, 5.679, 9.916], [0.032, 6.839, 4.538], [5.273, 0.818, 1.531], [4.41, 9.377, 6.691], [9.013, 2.862, 1.652], [6.969, 2.817, 4.793], [2.42, 4.928, 10.041], [8.269, 7.329, 4.931], [5.265, 9.17, 0.344], [2.711, 2.68, 1.325], [1.76, 7.973, 9.269], [1.383, 3.96, 3.105], [5.67, 0.138, 4.594], [6.931, 7.63, 10.168], [8.776, 6.215, 8.849], [4.505, 8.203, 9.288], [1.528, 4.368, 7.115], [3.958, 3.628, 7.572], [7.198, 4.888, 1.916], [9.731, 5.447, 2.183], [10.272, 8.387, 0.223], [1.921, 8.316, 6.367], [8.802, 11.016, 5.369], [1.681, 9.58, 1.014], [3.924, 4.787, 2.699], [11.191, 10.837, 6.828], [4.933, 6.435, 0.08], [3.532, 6.564, 7.506], [5.703, 9.526, 2.857], [6.779, 0.144, 10.709], [5.187, 3.641, 0.705], [0.387, 10.128, 9.901], [9.706, 3.743, 8.804], [8.79, 4.765, 11.027], [4.533, 2.162, 9.845], [10.965, 0.316, 3.822], [9.51, 1.999, 6.887], [8.889, 4.82, 4.558], [7.562, 2.194, 8.742], [3.456, 8.325, 3.775], [9.287, 1.997, 4.207], [0.998, 9.176, 3.641], [2.705, 10.295, 8.46], [9.094, 0.13, 8.996], [3.539, 1.06, 6.352], [2.006, 1.914, 8.319], [2.466, 5.954, 4.513], [10.158, 10.631, 1.65], [7.948, 9.437, 1.044], [1.392, 6.741, 0.517], [6.835, 7.181, 7.135], [5.734, 7.989, 4.964], [7.22, 9.675, 8.373], [3.185, 3.461, 4.917], [0.315, 1.72, 1.842], [6.8, 0.675, 6.689], [5.49, 6.955, 2.616]], "Si": [[9.47, 9.132, 1.448], [8.7, 4.462, 1.408], [1.219, 3.085, 1.745], [6.808, 6.959, 5.525], [8.65, 2.995, 7.845], [2.753, 4.541, 3.794], [5.043, 8.206, 3.525], [7.58, 4.242, 5.322], [1.109, 5.345, 10.918], [5.375, 7.859, 10.592], [9.582, 5.1, 9.664]], "Ta": [[2.401, 2.672, 6.465], [4.993, 11.106, 6.378], [1.148, 10.725, 2.563], [7.84, 7.854, 8.535], [0.927, 8.482, 10.938], [1.813, 7.748, 4.622], [9.597, 1.252, 2.503], [4.244, 2.001, 0.502], [5.368, 5.332, 1.586], [10.451, 0.931, 5.622], [7.071, 0.347, 8.91], [7.397, 0.942, 4.766], [3.279, 0.803, 9.12], [9.58, 6.513, 3.787], [2.908, 4.975, 8.188], [3.143, 8.486, 7.968], [10.453, 10.239, 8.466], [6.334, 10.409, 1.322]]}}, "run_times": ["melt and quench on the learned potential PET-MAD-S 1.6 (with VASP's single points, to correct its pressure), 6 runs (96 atoms): 4,635 to 9,447 s each on 4 vCPUs (AMD EPYC).", "r²SCAN+rVV10 relaxation in VASP, 6 runs (96 atoms): 277 to 1,015 s each on 16 vCPUs (AMD EPYC, Intel Xeon).", "r²SCAN response to a field in VASP, 4 runs (96 atoms): 1,302 to 2,340 s each on 16 vCPUs (AMD EPYC, Intel Xeon).", "r²SCAN+rVV10 force constants in VASP, 4 runs (96 atoms): 467 to 1,002 s each on 16 vCPUs (AMD EPYC, Intel Xeon).", "r²SCAN+rVV10 elastic constants in VASP, 6 runs (96 atoms): 687 to 1,251 s each on 16 vCPUs (AMD EPYC, Intel Xeon).", "HSE06 levels in VASP, 4 runs (96 atoms): 182 to 342 s each on 16 vCPUs (AMD EPYC, Intel Xeon).", "r²SCAN optical spectrum in VASP, 4 runs (96 atoms): 544 to 1,192 s each on 16 vCPUs (AMD EPYC, Intel Xeon).", "r²SCAN response to a field in VASP (again, by damped steps, as the Born charges had missed their sum rule), 2 runs (96 atoms): 2,467 to 3,139 s each on 16 vCPUs (AMD EPYC, Intel Xeon)."]}